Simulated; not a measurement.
{"formula": "C9H8N2O", "space_group": "P-1", "property": "spin–orbit splittings at the band edges", "method": {"name": "r²SCAN with spin–orbit coupling", "program": "dft", "known_error": "In our tests on 11 semiconductors with no atom heavier than tellurium, r²SCAN's split-off energies were typically 5% under the measured ones (in Carrier and Wei, arXiv:cond-mat/0403409), while its gaps are usually too narrow, and its spin splittings have had only one test against measurement (Sakano et al., arXiv:1205.3005)."}, "notes": ["The bands, and so the gap, were made self-consistent with spin–orbit coupling, with no atom moved.", "The crystal has an inversion, which with time reversal keeps every level twofold, so no band's spins are split.", "Coordinates of k are in the reciprocal axes of the conventional cell.", "The remaining notes are on the crystal's structure and ground state.", "In a crystal of molecules, the gap in r²SCAN+rVV10 was typically 35 to 45% narrower than by G₀W₀ in our tests."], "values": {"r²SCAN_gap_without_the_coupling_eV": 2.61, "r²SCAN_gap_with_the_coupling_eV": 2.61, "valence_top_at": "near k = (0.49, 0.01, −0.52)", "conduction_bottom_at": "near k = (0.49, 0.01, −0.52)", "valence_spin_splitting_meV": 0, "valence_spin_splitting_coefficient_α_eV_Å": 0, "conduction_spin_splitting_meV": 0, "conduction_spin_splitting_coefficient_α_eV_Å": 0}, "structure": {"cell": {"a": 5.504, "b": 6.929, "c": 10.215, "alpha": 95.79, "beta": 94.74, "gamma": 110.02}, "sites": [["C", "2i", 0.0282, 0.2447, 0.3365], ["C", "2i", 0.0222, 0.6581, 0.7819], ["C", "2i", 0.184, 0.5292, 0.7707], ["C", "2i", 0.3414, 0.8612, 0.3265], ["C", "2i", 0.3744, 0.3122, 0.8241], ["C", "2i", 0.374, 0.9035, 0.1956], ["C", "2i", 0.4078, 0.357, 0.6927], ["C", "2i", 0.448, 0.7313, 0.384], ["C", "2i", 0.4834, 0.1819, 0.882], ["H", "2i", 0.0163, 0.3325, 0.4288], ["H", "2i", 0.1187, 0.9113, 0.6724], ["H", "2i", 0.2202, 0.2323, 0.3371], ["H", "2i", 0.1574, 0.4183, 0.9592], ["H", "2i", 0.2254, 0.9292, 0.3829], ["H", "2i", 0.2813, 1.0034, 0.1546], ["H", "2i", 0.4156, 0.6931, 0.4831], ["H", "2i", 0.4601, 0.1521, 0.9831], ["O", "2i", 0.0681, 0.3172, 0.1142], ["N", "2i", 0.2322, 0.4255, 0.8708], ["N", "2i", 0.2877, 0.4931, 0.6627]], "relaxed_in": "r²SCAN+rVV10", "starting_structure": "a measured one from the Crystallography Open Database"}, "ground_state": {"method": "r²SCAN+rVV10", "program": "dft", "energy_above_hull_meV_per_atom": 180, "magnetic_order": "none"}, "notes_on_the_results": {"notes": ["Without the coupling, neither edge is a threefold level that lies clear of the other bands, so no split-off energy is given.", "The remaining notes are on the crystal's structure and ground state.", "Its volume ends 8% smaller than in the measured structure from which it began. The calculation leaves out thermal and zero-point expansion."]}, "run_times": {"this_property": ["r²SCAN single point, 2 runs (40 atoms): 8 s (24 k-points) and 9 s (120 k-points) on 16 vCPUs.", "r²SCAN single point with band energies, 3 runs (40 atoms, 24 k-points): from 6 s (bands at 24 k-points) to 12 s (bands at 132 k-points) on 16 vCPUs (AMD EPYC), summing to 26 s.", "r²SCAN+SOC single point with band energies (40 atoms, 24 k-points, with a search for the band edges over many further k-points): 18 s on 16 vCPUs (AMD EPYC).", "Together these used 16 vCPU-minutes."]}}